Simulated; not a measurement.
{"formula": "CuAu6Al2", "space_group": "Fmmm", "property": "Mössbauer parameters", "of": {"nucleus": "197Au"}, "method": {"name": "r²SCAN", "program": "dft", "known_error": "Those of linear gold(I) were 11 to 38% too small, and those of square-planar gold(III) up to 1.9 mm/s off, most of all where the measured one is near zero."}, "notes": ["Spin–orbit coupling is left out, which can move the gradients at and beside Au. In our tests it moved some heavy elements' by next to nothing, and Bi's in Bi₂Se₃ by over half.", "Where the asymmetry is near 1, the signs and Vzz's axis say little."], "caution": "Some of these results are doubtful; see the notes after them.", "structure": {"cell": {"a": 4.23, "b": 10.789, "c": 12.732}, "sites": [["Cu", "4a", 0, 0, 0], ["Au", "8h", 0, 0.3416, 0], ["Au", "16m", 0, 0.1488, 0.17], ["Al", "8i", 0, 0, 0.3433]], "relaxed_in": "r²SCAN", "starting_structure": "a calculated one from the Alexandria database"}, "values": {"sites": {"Au1": {"isomer_shift_mm_per_s": null, "quadrupole_splitting_mm_per_s": -0.71, "Vzz_1e21_V_per_m2": -6.68, "asymmetry": 0.18, "Vzz_axis": "along a"}, "Au2": {"isomer_shift_mm_per_s": null, "quadrupole_splitting_mm_per_s": 0.81, "Vzz_1e21_V_per_m2": 6.79, "asymmetry": 0.91, "Vzz_axis": "at 56° to its shortest bond (to Al)"}}}, "ground_state": {"method": "r²SCAN", "program": "dft", "energy_above_hull_meV_per_atom": 1, "magnetic_order": "none"}, "notes_on_the_results": {"notes": ["The parameters are for atoms at rest. Velocities are for the γ ray of 77.3 keV. The splitting has the sign of eQVzz, for the ground level's tabulated quadrupole moment Q of +547 mb (Stone, IAEA, INDC(NDS)-0833, 2021). A site's number counts its element's sites in the structure's order.", "At Au1 the isomer shift comes out as +1.31 mm/s.", "At Au1, a coarser mesh of k-points changes the quadrupole splitting by 0.04 mm/s.", "At Au2 the isomer shift comes out as +1.50 mm/s.", "By Löwdin's projections in the DFT code, Au1's d orbitals hold 9.71 electrons, and dxy + dx²−y² − (dxz + dyz)/2 − dz² is −0.04, with z along the axis of Vzz; Au2's d orbitals hold 9.69 electrons, and dxy + dx²−y² − (dxz + dyz)/2 − dz² is +0.01, with z along the axis of Vzz. These counts move charge from anions to cations, so they compare only between sites with like neighbours, and to about 0.03 electron. A positive imbalance makes Vzz more positive, but uneven p orbitals, which aren't counted, often outweigh it.", "The isomer shift is against a source in Pt, from the density at the nucleus by a straight line that is fitted to the measured shifts of 12 sites. It misses those by nearly a fifth of their range, so the shift isn't given as a value."]}, "run_times": {"this_property": ["r²SCAN single point with electric field gradients (9 atoms, 3,000 k-points): 88 s on 4 vCPUs (Intel Xeon).", "r²SCAN single point with electric field gradients on a coarser k-mesh as a check (9 atoms, 1,296 k-points): 75 s on 4 vCPUs (Intel Xeon).", "r²SCAN single point (9 atoms, 648 k-points): 37 s on 4 vCPUs (AMD EPYC).", "Together these used 13 vCPU-minutes."]}}